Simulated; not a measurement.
{"step": "MoO2Cl2* → MoOCl2* + O*", "covered_by": "CH3*, 4 in the cell, or 3.6 a nm²", "face": "Mo(110)", "about": "Part of a network of reactions for the thermal atomic layer deposition of Mo on itself. The slab was cut from the crystal at rev-vdW-DF2's lattice (a = 3.149 Å), and is 6.7 Å thick, with its lowest 50% of atoms held. In rev-vdW-DF2's tests of this slab with Cl, CO and an adatom, a finer k-mesh than the energies' moved an energy of adsorption by up to 0.03 eV (1.5%), a wider cell (where the site was the same) by 0.02 eV (0.8%), and more held layers by 0.02 eV (0.9%), where the percentages are of those energies' mean size. ", "method": "Plane-wave PAW DFT in our DFT code. rev-vdW-DF2 made the structures and vibrations, from starts that learned potentials proposed, and r²SCAN+rVV10, optB88-vdW and RPBE are single points on those structures. optB88-vdW is close kin to rev-vdW-DF2, so their agreement shows little. RPBE has no dispersion, so it binds large fragments too weakly, to the slab and to each other. A star marks what is adsorbed. Energies are electronic, with no zero-point energy unless they say so. PET-MAD ran with D3 dispersion. The slab is Mo64, with its lowest 32 atoms held, in a cell of 1.12 nm² by 22.5 Å, with a dipole correction. Its k-mesh is 2×2 shifted for structures and 3×3 for energies, which are extrapolated from a Gaussian smearing of 0.2 eV. Each energy had a search for lower electronic states. rev-vdW-DF2's also tested for a magnet, and the other methods have spin only where it found one. In a bond or a structure the slab's atoms are marked (s) and the layer's (l), and z is from the slab's highest atom under the layer alone. Atoms count as bonded within 1.22 times the sum of their covalent radii plus 0.1 Å, and hollows of different stacking aren't told apart. Wavenumbers are with the slab held still, so by the reduced mass the stretch of a bond to one of its atoms is too low, by up to about half where that atom is much the lighter. The layer is held still too, so the stretch of a heavy atom's bond to one of its light atoms can be several times too low. The layer's copies are spectators, and whatever the equation names is added to them. Every structure has that same count, which stay whole on the slab but are arranged anew, and its energy is taken against the layer alone, as its own search arranged it, which needn't be the lowest way. What is added can squeeze the spectators into the rest of a small cell, which can cost more than on a wide face at this coverage. Only a metal atom that is added, bare or in a complex, may bond to spectators, and not if one of its ligands is their like. Any other bond to one counts as another species, and so as another step. Whether such a layer would form, or last at a process's temperature, isn't tested here. Each reactant and product is at its lowest found, in a cell of its own with the whole layer. But MoO2Cl2* was sought by landing the free molecule, so a lower form may lie behind a barrier. A path may pass through such a form, and the values still count from the given one.", "the_layer_alone_in_rev-vdW-DF2": {"copies_by_their_bonds": {"C to 3 Mo": 4}}, "search": "The learned potential PET-MAD began 18 scans and 40 guesses with the bonds half made, tried tops in 80 further arrangements of the spectators, and refined the lowest. DFT tried 3 of its lowest paths, and a lower one may exist. Moves between sites, of the spectators too, are taken to be faster than the step.", "known_errors": ["Against 15 barriers of small molecules on Ru, Rh, Ir and NiAl, derived from measurements (three are those of functionals that match molecular beams, one of them RPBE), the mean absolute error was 0.41 eV (46% of the mean size) in rev-vdW-DF2, 0.50 (55%) in r²SCAN+rVV10, 0.35 (39%) in optB88-vdW and 0.16 (18%) in RPBE. On average rev-vdW-DF2 put the 7 from the gas 0.56 eV (77%) too low, the 5 splittings on the surface 0.29 eV (31%) too low and the 3 recombinations 0.28 eV (22%) too high. In rev-vdW-DF2, 29 differences between them of over 0.2 eV (0.87 on average) were 58% off, and 86% had the right sign. So rev-vdW-DF2 missed our pass mark (0.2 eV and 25%, with differences under 50% off and 85% right in sign). RPBE met it. Trends between faces are barely tested. No measured case had a halogen, a precursor or a large ligand, or was on Mo or a silicide.", "In all 26 whole reactions that were checked against tabulated enthalpies (of metal halides, carbonyls and RuO₄), all four methods put the way from the gaseous precursor to the film too far uphill, by a mean 1.6 to 1.9 eV a molecule (47% to 57% of the mean size). Their spread doesn't show this error, and how it's shared among the steps is unknown.", "That check is of clean faces. Among spectators only two values were checked, water's binding among O on Ru and CO's barrier to burning among O on Rh (with 0.44 of a layer, against the measured 0.5), and the mean absolute error was 0.18 eV (20% of the mean size) in rev-vdW-DF2, 0.33 (37%) in r²SCAN+rVV10, 0.18 (21%) in optB88-vdW and 0.27 (30%) in RPBE. These are too few for a pass.", "A lower arrangement may exist. A fragment that is no step's reactant has seldom had such a start.", "Of 161 random states and tops on covered faces, a search twice as long from another seed found one lower by over 0.1 eV for 29 (18%), by 1.12 eV at most, and only a higher one for 25. It found one for 1 of the 2 that had none.", "In 14 random cases with no spin in the narrower cells, VASP's r²SCAN+rVV10 gave the saddles' heights over their two ends within 0.008 eV of this program's on average (1.0% of their mean size), and 0.04 eV at worst."], "outcome": "The top is a saddle that was converged on DFT's forces, with a negative curvature along its mode. DFT relaxations from its two sides gave the structures before and after it. Those could stop at 0.05 eV/Å, so either may be a shelf and no true minimum.", "top_above_the_reactants_eV": {"covered": {"rev-vdW-DF2": 0.14, "r²SCAN+rVV10": 0.15, "optB88-vdW": 0.14, "RPBE": 0.02, "range": "0.13 eV, 116% of their mean size (0.01 eV without RPBE)"}, "clean": {"rev-vdW-DF2": 0.29, "r²SCAN+rVV10": 0.36, "optB88-vdW": 0.23, "RPBE": 0.07}}, "top_above_the_free_molecule_eV": {"covered": {"rev-vdW-DF2": -4.51, "r²SCAN+rVV10": -5.09, "optB88-vdW": -4.58, "RPBE": -2.61, "range": "2.48 eV, 59% of their mean size (0.58 eV without RPBE)", "signs": "agree"}, "clean": {"rev-vdW-DF2": -4.7, "r²SCAN+rVV10": -5.21, "optB88-vdW": -4.72, "RPBE": -2.8}}, "rise_of_the_top_from_the_clean_face_eV": {"rev-vdW-DF2": 0.19, "r²SCAN+rVV10": 0.12, "optB88-vdW": 0.14, "RPBE": 0.19, "range": "0.07 eV, 44% of their mean size (0.07 eV without RPBE)", "signs": "agree"}, "entrance": "PET-MAD pressed the molecule through the layer onto the slab and lifted it off in several ways, and DFT relaxed only the highest point of the lowest one or two, with the height of its centre held and springs that keep its bonds from stretching far, which can raise it. A point whose layer then moved by over 0.8 Å is passed over, so the easiest way in may be lower. It lay 3.5 Å from the slab, and at -0.49 eV against the free molecule in rev-vdW-DF2. So no clear barrier over the gas was seen, but the potential may hide one further in.", "rates": {"about": "By transition-state theory, at kT/h over the highest in free energy of the top and the two sides, with no tunnelling, diffusion or count of equivalent paths. Where two fragments meet, a constant is per site, and is to be multiplied by both coverages. The adsorbate's atoms vibrate harmonically on a rigid slab, with imaginary modes and those under 50 cm⁻¹ raised to that, which understates the entropy of what is loosely bound. They leave out the layer's own vibrations and the entropy of its arrangements. The products apart have no energy here, so no rise to them is counted.", "°C": [200, 300, 400], "forward": {"rev-vdW-DF2_zero_point_change_to_the_top_eV": -0.01, "rev-vdW-DF2_prefactor_over_the_top_at_300_°C_per_s": "3.9e+12", "log10_rate_constant_per_s": {"rev-vdW-DF2": [11.2, 11.4, 11.6], "r²SCAN+rVV10": [11.0, 11.3, 11.5], "optB88-vdW": [11.2, 11.5, 11.6], "RPBE": [12.5, 12.6, 12.6], "range": [1.5, 1.3, 1.1], "range_without_RPBE": [0.2, 0.2, 0.1]}}, "from_the_gas": {"about": "Of an ideal gas that is trapped at every collision, and then either leaves or takes this step, on 15 sites a nm². It assumes a free way to where the path begins, which may be a ready hole in the layer, so the real chance may be orders of magnitude lower.", "collisions_per_site_and_s_at_10_Pa": [5700.0, 5200.0, 4800.0], "log10_chance_per_collision_if_the_way_in_is_free": {"rev-vdW-DF2": [0.0, 0.0, 0.0], "r²SCAN+rVV10": [0.0, 0.0, 0.0], "optB88-vdW": [0.0, 0.0, 0.0], "RPBE": [0.0, 0.0, 0.0], "range": [0.0, 0.0, 0.0], "range_without_RPBE": [0.0, 0.0, 0.0]}}}, "in_rev-vdW-DF2": {"apart": {"MoO2Cl2*": "Mo to 4 Mo; Cl to 1 Mo; O to 3 Mo; O to 2 Mo"}, "along_the_path": {"before": {"eV_against_the_top_on_the_structures_mesh": -0.17, "parting_Mo1–O4_Å": 2.2, "bonded": "Mo to 4 Mo; Cl to 1 Mo; O to 3 Mo; O to 2 Mo"}, "top": {"eV_against_the_top_on_the_structures_mesh": 0.0, "parting_Mo1–O4_Å": 2.76, "bonded": "Mo to 4 Mo; Cl to 1 Mo; O to 3 Mo; O to 2 Mo"}, "after": {"eV_against_the_top_on_the_structures_mesh": -0.32, "parting_Mo1–O4_Å": 3.5, "bonded": "Mo to 4 Mo; Cl to 1 Mo; O to 3 Mo; O to 2 Mo"}}, "at_the_top": {"bonds_to_the_slab_Å": {"Mo1–Mo(s)": [2.37, 2.85, 3.08, 3.3], "Cl3–Mo(s)": [2.53], "O4–Mo(s)": [2.05, 2.09, 2.12], "O5–Mo(s)": [2.12, 2.14]}, "own_bonds_Å": {"Mo1–Cl2": 2.33, "Mo1–Cl3": 2.4, "Mo1–O5": 1.94}, "bader_charge_e": -2.15, "bader_charges_e": {"Mo1": 1.15, "Cl2": -0.57, "Cl3": -0.57, "O4": -1.09, "O5": -1.06}, "work_function_eV": {"the_layer_alone": 3.9, "with_it": 4.55}, "wavenumbers_cm-1": "81i 63 71 94 118 182 203 245 274 292 337 340 390 465 547", "to_the_nearest_spectators_Å": ["O5–H(l) 2.74", "Cl2–H(l) 2.96", "Cl2–H(l) 2.97"], "structure_Å": "Mo1 0.00 0.00 2.03; Cl2 -1.08 -1.15 3.74; Cl3 2.19 -0.80 2.62; O4 -2.54 0.82 1.31; O5 0.26 1.88 1.65; Mo(s) -0.22 -1.01 -0.10; Mo(s) -1.13 1.73 0.06; Mo(s) 2.52 -0.93 0.11; Mo(s) 1.58 1.68 -0.01; Mo(s) -2.90 -0.88 0.10; Mo(s) -3.84 1.71 0.00; H(l) 0.29 4.54 2.30; H(l) -1.61 -3.65 2.25; H(l) -3.63 -1.38 2.23"}}, "doubts": ["Some of these results are doubtful; see the notes after them."], "notes_on_the_results": {"doubts": ["On PET-MAD 51 of 64 starts of MoO2Cl2* on the clean face broke up, so it may split as it lands. Its state is only the lowest that stayed whole."]}, "run_times": ["a search for a fragment's layers with the learned potential PET-MAD (128 atoms): 2,259 s on 16 vCPUs (AMD EPYC).", "anneals by molecular dynamics, and relaxations with a learned potential, and not DFT (80 atoms): 125 s on one shared H100.", "relaxations with a learned potential, and not DFT (80 atoms): 1 s on one shared H100.", "rev-vdW-DF2 relaxation of a slab in our DFT code, 4 runs (80 atoms): 47 to 74 s each on 16 vCPUs (AMD EPYC).", "rev-vdW-DF2 single point on a slab in our DFT code, with a search for lower electronic states, 4 runs (80 to 85 atoms): 27 to 729 s each on 16 vCPUs (AMD EPYC, Intel Xeon).", "a search for a fragment's poses with the learned potential PET-MAD (69 atoms): 303 s on 16 vCPUs (AMD EPYC).", "a search for a step's saddles with the learned potential PET-MAD, 3 runs (69 to 85 atoms): 516 to 1,570 s each on 16 vCPUs (AMD EPYC).", "a search for a fragment's poses among spectators with the learned potential PET-MAD (85 atoms): 1,023 s on 16 vCPUs (Intel Xeon).", "rev-vdW-DF2 search for a saddle and its ends in our DFT code, with the learned potential PET-MAD choosing the steps (85 atoms): 639 s on 16 vCPUs (AMD EPYC).", "r²SCAN+rVV10 single point on a slab in our DFT code, with a search for lower electronic states, 2 runs (80 to 85 atoms): 256 to 708 s each on 16 vCPUs (Intel Xeon).", "optB88-vdW single point on a slab in our DFT code, with a search for lower electronic states, 2 runs (80 to 85 atoms): 53 to 56 s each on 16 vCPUs (AMD EPYC).", "RPBE single point on a slab in our DFT code, with a search for lower electronic states, 2 runs (80 to 85 atoms): 38 to 82 s each on 16 vCPUs (AMD EPYC, Intel Xeon).", "rev-vdW-DF2 force constants of an adsorbate by finite differences in our DFT code (85 atoms): 564 s on 16 vCPUs (Intel Xeon)."]}